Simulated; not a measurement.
{"formula": "Cs2Mg3SiAs4", "space_group": "C222", "property": "Bader charges", "method": {"name": "r²SCAN+rVV10, with Bader's analysis of the density", "program": "our DFT code", "known_error": "In our tests on over 100 crystals, our DFT code's and VASP's mean charges of an element differed by 0.01 e in the median, and by about 0.3 e at most, in perchlorates, where our DFT code's match a calculation with all the electrons."}, "notes": ["A Bader charge is not an oxidation state: in a salt it's usually smaller, and in an alloy it also counts how the atoms share the space.", "Our own script averages the atoms' charges, and gives any maximum of the density on a bond between two like atoms of a non-metal or metalloid to those atoms.", "The remaining notes are on the crystal's structure and ground state.", "The gap in r²SCAN+rVV10 is typically 20 to 30% too narrow, by our tests."], "structure": {"cell": {"a": 6.118, "b": 14.955, "c": 6.108}, "sites": [["Cs", "4k", 0.25, 0.25, 0.2446], ["Mg", "2a", 0, 0, 0], ["Mg", "2b", 0, 0.5, 0], ["Mg", "2c", 0.5, 0, 0.5], ["Si", "2d", 0, 0, 0.5], ["As", "8l", 0.2269, 0.0967, 0.7265]], "relaxed_in": "r²SCAN+rVV10", "starting_structure": "a calculated one, made by putting other elements into a structure from the Materials Project or the Crystallography Open Database and relaxing it with the learned potential PET-OMat"}, "values": {"mean_charges_e": {"Cs": 0.77, "Mg": 1.59, "Si": 0.82, "As": -1.78}, "mean_basin_volumes_Å3": {"Cs": 37.9, "Mg": 6.8, "Si": 15.7, "As": 41.9}}, "ground_state": {"method": "r²SCAN+rVV10", "program": "our DFT code", "energy_above_hull_meV_per_atom": 0, "magnetic_order": "none"}, "run_times": {"this_property": ["Our DFT code, r²SCAN+rVV10 single point with Bader charges (10 atoms, 144 k-points): 48 s on 4 vCPUs (Intel Xeon)."]}}